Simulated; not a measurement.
{"formula": "AgC4N3", "space_group": "Ima2", "property": "large polarons", "method": {"name": "r²SCAN+rVV10, by Fröhlich's model and Feynman's solution of it, from the band masses, the Born charges and the vibrations at Γ, with the response to a field in r²SCAN", "program": "dft", "known_error": "In our tests on six simple semiconductors and halides, the electrons' coupling lay within 20% of the value that follows from measurements in five (listed by Devreese, arXiv:cond-mat/0004497) and was half of it in CuCl (whose measured phonon we took from memory), and holes, edges of d or f bands and compounds of Pb, Bi or Po weren't tested."}, "notes": ["Masses are in electron masses, at the polar phonons' energy from each band edge, and α is the Fröhlich coupling. The model leaves out short-range forces, which can trap a carrier whatever its α.", "Here k is in the reciprocal vectors of the cell that is given.", "The remaining notes are on the crystal's structure and ground state.", "The gap in r²SCAN+rVV10 is typically 20 to 30% too narrow, by our tests."], "caution": "Some of these results are doubtful; see the notes after them.", "structure": {"cell": {"a": 7.872, "b": 9.461, "c": 6.375}, "sites": [["Ag", "4b", 0.25, 0.1395, 0], ["C", "4b", 0.25, 0.5525, 0.0734], ["C", "4b", 0.25, 0.6247, 0.8824], ["C", "8c", 0.0955, 0.6599, 0.789], ["N", "4b", 0.25, 0.0053, 0.7337], ["N", "8c", 0.0355, 0.1892, 0.2169]], "relaxed_in": "r²SCAN+rVV10", "starting_structure": "a calculated one from the Materials Project"}, "values": {"electron_frohlich_coupling": null, "electron_polaron_binding_meV": null, "electron_polaron_mass_m_e": null, "hole_frohlich_coupling": null, "hole_polaron_binding_meV": null, "hole_polaron_mass_m_e": null, "mean_longitudinal_polar_phonon_meV": null}, "ground_state": {"method": "r²SCAN+rVV10", "program": "dft", "energy_above_hull_meV_per_atom": 525, "magnetic_order": "none"}, "notes_on_the_results": {"notes": ["A polar vibration is so soft that the coupling depends on small errors in the forces. The lowest polar one lies at 41 cm⁻¹, and its kinetic energy is 93% Ag. Adding (2.5 meV)² to the square of each vibration's energy changes the coupling by more than our limit of 8%.", "ε∞ is 3.38 and ε₀ is 5.77, and 1/ε∞ − 1/ε₀, as a mean over directions, is 0.123. The longitudinal polar modes that screen most lie between 6 and 25 meV. One mean stands for them only roughly. Of all this, only ε∞ counts as a value.", "Electrons, at the zone-boundary point k = (0, 0.5, 0.5): the conductivity mass is 3.6, and α uses ⟨√m⟩² = 4.0. Summed over the polar modes, α is 8.28, and with a mean phonon of 14 meV the length √(ħ/2mω) is 8.2 Å. The polaron is bound by 144 meV, and its mass is 250. With the band's anisotropy, the coupling is taken to add to the polaron's mass as α = 9.13 would in a round band. By direction and band, the masses run from about 2.1 to 6.9 or more, so one mass stands for them only roughly. The polaron's binding and mass are unsure, since so strongly coupled a carrier may well trap itself and hop, which a large polaron's model doesn't describe. None of these numbers for the electrons counts as a value, since they rest on that soft vibration, and since in r²SCAN+rVV10 another valley at a point near k = (0, 0.41, 0), or a flat stretch of the band, lies within 0.05 eV of their edge, and the model leaves that out.", "Holes, at a point near k = (0.35, 0, 0): the conductivity mass is 2.2, and α uses ⟨√m⟩² = 2.8. Summed over the polar modes, α is 7.23, and with a mean phonon of 14 meV the length √(ħ/2mω) is 9.8 Å. The polaron is bound by 118 meV, and its mass is 230. With the band's anisotropy, the coupling is taken to add to the polaron's mass as α = 9.90 would in a round band. By direction and band, the masses run from about 0.97 to 13 or more, so one mass stands for them only roughly. The polaron's binding and mass are unsure, since so strongly coupled a carrier may well trap itself and hop, which a large polaron's model doesn't describe. None of these numbers for the holes counts as a value, since they rest on that soft vibration.", "The stiffness against its softest strain is too small, or too uncertain, to tell whether the structure is mechanically stable."]}, "run_times": {"this_property": ["r²SCAN+rVV10 finite-difference Γ-point phonons with their ground state (16 atoms, 45 k-points): 93 s on 16 vCPUs (Intel Xeon).", "r²SCAN DFPT permittivity and Born charges with their ground state (16 atoms, 45 k-points, further k-points of its own for the field's response): 31 s on 4 vCPUs (Intel Xeon 6975P-C).", "r²SCAN+rVV10 single point with band energies, 2 runs (16 atoms, 45 k-points): 26 s (bands at 98 k-points) and 32 s (bands at 105 k-points) on 16 vCPUs (Intel Xeon).", "r²SCAN+rVV10 single point with band energies, 5 runs (16 atoms, 45 k-points): from 13 s (bands at 1 k-point) to 19 s (bands at 17 k-points) on 4 vCPUs (Intel Xeon), summing to 79 s.", "Together these used 48 vCPU-minutes."]}}